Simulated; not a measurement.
{"subject": "Diffusion of one Sb adatom on bare tetragonal W₂N(001), of the β-Mo₂N type", "series": ["Adatoms on bare tetragonal W₂N(001), of the β-Mo₂N type, in which the adatom changes", "Sb adatoms on bare faces of compounds and semiconductors, in which the substrate changes"], "substrate": "The cell has W₆₄N₃₂ and one adatom, in 12.10 × 12.10 Å at 90°, and is 21.8 Å high. The slab was cut from the bulk crystal, with 4 atomic layers. The lowest 2 are held at the bulk's places. The best arrangements from annealing with the learned potential PET-MAD-S were at most 0.01 eV lower in DFT. Its lattice constants are r²SCAN+rVV10's. This ordered crystal is a model of the cubic phase, whose N atoms are disordered. So a structure in which the slab's atoms have moved far can count some of that gain as binding. The clean slab was relaxed in each semilocal method, also from one random shake, which found nothing lower by over 0.02 eV.", "method": {"rev-vdW-DF2": "Plane-wave PAW in the DFT code, with a cutoff of 510 eV (the middle of a smooth one), 3 × 3 k-points centred on Γ, Gaussian smearing of 0.15 eV extrapolated to zero, and a dipole correction. Sites and saddles were run without spin, unless a test of each found a lower magnetic state. Each site and saddle is converged to 0.03 eV/Å on DFT's own forces, and each saddle's DFT curvature along its path is negative or nearly zero, unless a doubt says otherwise. Forces had an SCF tolerance of 1e-6 eV an atom, which is looser than the default. Each energy had the default, and the program's search for lower electronic states. In a magnetic slab that search keeps the order of the slab's moments.", "r²SCAN+rVV10": "Converged in the same way in the same cell, with a cutoff of 510 eV. Its points began at rev-vdW-DF2's, and it had no search of its own for other sites or paths.", "RPBE": "Converged in the same way in the same cell, with a cutoff of 510 eV. Its points began at rev-vdW-DF2's, and it had no search of its own for other sites or paths.", "search": "The learned potential PET-MAD-S v1.6.0 and then PET-OMAD-S v1.0.0, corrected to this case's 24 rev-vdW-DF2 points, proposed the structures. From 9 unlike places it found 2 sites and traced 1 path between sites. Exchange with the surface's atoms isn't covered. Every energy here is DFT's, but which sites a saddle joins, and the stability of each point in other directions, rest on that corrected potential.", "left_out": "The energies have no zero-point or thermal part, and no spin–orbit coupling. The cell is neutral, and the surface has no defects but those named."}, "known_errors": ["Against 87 measured barriers on flat faces, mostly of metals, r²SCAN+rVV10's median error is 26% (0.08 eV), more often too high than too low, which misses our mark of 20%. Between cases that share an adatom or a substrate and differ by over 0.1 eV, it has the right order in 169 of 186 pairs, with a mean error of 47% of the mean difference. The measurements have errors too, and those of different laboratories sometimes differ severalfold. Only 9 of them aren't on metals (Ge(001), Si(001), TiO2(110), graphene), and there the median error is 31% (0.09 eV), or 26% in PBEsol.", "Against 26 measured adsorption energies of metal atoms, nearly all on metals, r²SCAN+rVV10's median error is 26% (0.53 eV; always guessing the measured median gives 15%), and it binds too strongly in 21. That misses our mark of 10%.", "A harder search from other starts, begun on another potential, was made for 19 random cases of this sort (4 slower ones, on the less symmetric faces above all, had not ended, and may do worse). It changed 1 of 18 barriers by over 0.03 eV (+0.12 eV), and 3 more had a value in only one of the searches. Rearranged structures are only met by chance, and it met one over 0.1 eV below the usual search's lowest in 4 of those cases. In one its lowest site was 0.1 eV (3%) lower.", "Thicker or wider slabs of this sort weren't tried with an adatom."], "meanings": "An adsorption energy is from the clean slab and the free atom, and is negative where the atom binds. A barrier for hopping is the highest saddle on the lowest route that was found from the adatom's lowest site to a copy of it, less that site's energy. A structure counts as rearranged, and not as a site, if an atom of the slab has left its place, or if the adatom lies over 2 Å below where it would touch the slab from above (by covalent radii).", "doubts": ["Some of these results are doubtful; see the notes after them."], "energies_eV": {"barrier for hopping, in the easiest direction": {"rev-vdW-DF2": 1.732, "r²SCAN+rVV10": 1.834, "RPBE": 1.672}, "adsorption energy": {"rev-vdW-DF2": -4.974, "r²SCAN+rVV10": -5.112, "RPBE": -4.188}}, "agreement_between_methods": ["The barrier for hopping spans 0.162 eV among these 3 methods, or 9% of their mean size.", "The adsorption energy spans 0.924 eV among these 3 methods, or 19% of their mean size.", "They agree on the sign of each energy that more than one of them gives."], "rates_per_second": {"about": "At 25, 100, 250 and 400 °C, for crossing one copy of that saddle from the site that its barrier counts from, by transition-state theory with no tunnelling or recrossing. Every method takes rev-vdW-DF2's prefactors, which treat the adatom alone, on a held slab, as a quantum harmonic oscillator. The prefactors haven't been checked against measurements, and an error of 0.1 eV in a barrier changes a rate 49-fold at 25 °C and 5.6-fold at 400 °C.", "hopping, in the easiest direction": {"prefactor": "4.3e12, 4.3e12, 4.2e12, 4.2e12 (from vibrations of 2.4, 3.2 and 4.1 THz at the site, and 1.8 and 4.1 THz across the saddle)", "rev-vdW-DF2": "2.3e-17, 1.7e-11, 8.7e-5, 4.6e-1", "r²SCAN+rVV10": "4.3e-19, 7.2e-13, 9.1e-6, 7.9e-2", "RPBE": "2.3e-16, 1.1e-10, 3.3e-4, 1.3e0", "fastest_over_slowest": "5.5e2, 1.5e2, 36, 16"}}, "routes_in_rev-vdW-DF2": {"barrier for hopping, in the easiest direction": "Routes of this height span the whole plane. On the corrected potential one of them has 2 moves, of 3.0 and 3.0 Å, and advances by (3.0, -3.0) Å."}, "sites_and_saddles_in_rev-vdW-DF2": {"lowest site": {"nearest_neighbours_A": "2 W at 2.84, 2 W at 2.93", "height_over_the_clean_slab's_outermost_atom_A": 1.72, "most_displaced_atom_of_the_slab": "W, by 0.08 Å", "adatom's_Bader_charge_e": -0.34, "adatom's_Hirshfeld_moment_muB": 0.0, "change_in_the_work_function_eV": 0.19, "atoms_around_the_adatom_A": "Sb 0.00 0.00 0.00; W -1.46 1.46 -1.95; W 1.46 -1.46 -1.95; W 1.48 1.48 -2.05; W -1.48 -1.48 -2.05; N 0.00 3.08 -1.77; N -3.08 0.00 -1.77; N 3.08 0.00 -1.77; N 0.00 -3.08 -1.77; W 0.00 0.00 -3.77"}, "saddle of the hop": {"energy_over_the_lowest_site_eV": 1.732, "nearest_neighbours_A": "1 N at 2.63, 1 W at 2.81, 1 W at 2.89", "height_over_the_clean_slab's_outermost_atom_A": 2.05, "most_displaced_atom_of_the_slab": "N, by 0.41 Å", "adatom's_Bader_charge_e": -0.16, "adatom's_Hirshfeld_moment_muB": 0.0, "change_in_the_work_function_eV": 0.19, "adatom's_rough_share_of_the_motion_along_the_path": 0.96, "atoms_around_the_adatom_A": "Sb 0.00 0.00 0.00; N -0.92 -0.02 -2.47; W 0.69 1.55 -2.24; W 0.59 -1.49 -2.41; W -2.39 1.45 -2.41; W -2.46 -1.59 -2.29"}, "other site 1": {"energy_over_the_lowest_site_eV": 1.584, "nearest_neighbours_A": "1 N at 2.44, 1 W at 3.06, 1 W at 3.07, 2 W at 3.10", "height_over_the_clean_slab's_outermost_atom_A": 1.94, "most_displaced_atom_of_the_slab": "N, by 0.50 Å", "adatom's_Bader_charge_e": -0.14, "adatom's_Hirshfeld_moment_muB": 0.0, "change_in_the_work_function_eV": 0.1, "atoms_around_the_adatom_A": "Sb 0.00 0.00 0.00; N 0.00 0.00 -2.44; W 1.55 1.55 -2.14; W -1.56 -1.56 -2.14; W 1.48 -1.48 -2.30; W -1.48 1.48 -2.30"}}, "clean_surface": {"work_function_eV": {"rev-vdW-DF2": 4.22, "r²SCAN+rVV10": 3.87, "RPBE": 3.7}, "top_layer's_d_band_centre_from_the_Fermi_level_eV": {"rev-vdW-DF2": {"W": -0.22}}, "largest_Hirshfeld_moment_of_an_atom_muB": {"rev-vdW-DF2": 0.0, "r²SCAN+rVV10": 0.42, "RPBE": 0.0}}, "free_atom": {"moment_muB": {"rev-vdW-DF2": 3.0, "r²SCAN+rVV10": 3.0, "RPBE": 3.0}}, "notes_on_the_results": {"doubts": ["The clean slab is magnetic in r²SCAN+rVV10 (up to 0.42 μB on an atom), but not in rev-vdW-DF2 and RPBE. That magnetism may be an error of the functional, which its values then carry."]}, "run_times": ["r²SCAN+rVV10 relaxation of a clean slab (96 atoms): 4,241 s on 16 vCPUs (AMD EPYC).", "rev-vdW-DF2 relaxation of a clean slab, 2 runs (96 atoms): 83 to 609 s each on 16 vCPUs (AMD EPYC).", "search for sites and paths on the learned potential PET-MAD-S v1.6.0 (97 atoms): 220 s on 8 vCPUs (Intel Xeon).", "rev-vdW-DF2 single points that steer the search in the DFT code, 4 runs (97 atoms): 97 to 239 s each on 16 vCPUs (AMD EPYC, Intel Xeon).", "search for sites and paths on the learned potential PET-OMAD-S v1.0.0, corrected to the DFT points so far, 3 runs (97 atoms): 113 to 252 s each on 8 vCPUs (AMD EPYC, Intel Xeon).", "rev-vdW-DF2 points that settle a minimum, and its search for lower states, in the DFT code, 2 runs (97 atoms): 691 to 744 s each on 16 vCPUs (AMD EPYC).", "rev-vdW-DF2 points that settle a saddle, and its search for lower states, in the DFT code (97 atoms): 731 s on 16 vCPUs (AMD EPYC).", "rev-vdW-DF2 single point of a clean slab, with the search for lower states, in the DFT code (96 atoms): 494 s on 16 vCPUs (AMD EPYC).", "rev-vdW-DF2 states of a free atom in the DFT code (1 atoms): 109 s on 8 vCPUs (Intel Xeon).", "rev-vdW-DF2 single points for the adatom's vibrations in the DFT code, 2 runs (97 atoms): 406 to 519 s each on 16 vCPUs (AMD EPYC 9755, Intel Xeon).", "r²SCAN+rVV10 single point of a clean slab, with the search for lower states, in the DFT code (96 atoms): 2,862 s on 16 vCPUs (AMD EPYC).", "r²SCAN+rVV10 states of a free atom in the DFT code (1 atoms): 122 s on 8 vCPUs (AMD EPYC).", "r²SCAN+rVV10 points that settle a minimum, and its search for lower states, in the DFT code (97 atoms): 1,270 s on 32 vCPUs (AMD EPYC).", "r²SCAN+rVV10 points that settle a saddle, and its search for lower states, in the DFT code (97 atoms): 1,944 s on 32 vCPUs (AMD EPYC).", "RPBE relaxation of a clean slab, 2 runs (96 atoms): 103 to 472 s each on 16 vCPUs (AMD EPYC).", "RPBE single point of a clean slab, with the search for lower states, in the DFT code (96 atoms): 574 s on 16 vCPUs (AMD EPYC).", "RPBE states of a free atom in the DFT code (1 atoms): 24 s on 8 vCPUs (Intel Xeon).", "RPBE points that settle a minimum, and its search for lower states, in the DFT code (97 atoms): 682 s on 16 vCPUs (Intel Xeon).", "RPBE points that settle a saddle, and its search for lower states, in the DFT code (97 atoms): 2,189 s on 16 vCPUs (Intel Xeon)."]}